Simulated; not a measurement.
{"formula": "Hf2TiNbN", "space_group": "P4/mmm", "property": "Bader charges", "method": {"name": "r²SCAN, with Bader's analysis of the density", "program": "our DFT code", "known_error": "In our tests on over 100 crystals, our DFT code's and VASP's mean charges of an element differed by 0.01 e in the median, and by about 0.3 e at most, in perchlorates, where our DFT code's match a calculation with all the electrons."}, "notes": ["A Bader charge is not an oxidation state: in a salt it's usually smaller, and in an alloy it also counts how the atoms share the space.", "Our own script averages the atoms' charges, and gives any maximum of the density on a bond between two like atoms of a non-metal or metalloid to those atoms.", "Electrons between the atoms, as in an electride, count as an atom's unless the density has a maximum there.", "The values leave out spin–orbit coupling."], "values": {"mean_charges_e": {"Hf": 1.01, "Ti": 1.04, "Nb": -1.05, "N": -2.02}, "mean_basin_volumes_Å3": {"Hf": 16.5, "Ti": 12.4, "Nb": 25.6, "N": 11.5}}, "structure": {"cell": {"a": 4.493, "c": 4.088}, "sites": [["Hf", "2e", 0, 0.5, 0.5], ["Ti", "1a", 0, 0, 0], ["Nb", "1c", 0.5, 0.5, 0], ["N", "1b", 0, 0, 0.5]], "relaxed_in": "r²SCAN", "starting_structure": "a calculated one from the Alexandria database"}, "ground_state": {"method": "r²SCAN", "program": "our DFT code", "energy_above_hull_meV_per_atom": 79, "magnetic_order": "none"}, "run_times": {"this_property": ["Our DFT code, r²SCAN single point with Bader charges (5 atoms, 1,024 k-points): 16 s on 4 vCPUs (AMD EPYC)."]}}